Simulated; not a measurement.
{"formula": "Ba5SrPt4", "space_group": "C2/m", "property": "electric field gradients and quadrupole couplings", "method": {"name": "r²SCAN", "program": "dft", "known_error": "These runs use the DFT code's usual PAW data, as the ground state did."}, "notes": ["The gradients are for atoms at rest. Vzz is the tensor's principal value of largest size. A coupling is the size of eQVzz/h, for the isotope's tabulated quadrupole moment Q (Stone, IAEA, INDC(NDS)-0833, 2021). A site's number counts its element's sites in the structure's order.", "Spin–orbit coupling is left out, which can move the gradients at and beside Pt. In our tests it moved some heavy elements' by next to nothing, and Bi's in Bi₂Se₃ by over half.", "The gradients are those of the magnetic state, whose order, uneven filling of the orbitals or slight distortion can give a site a gradient or an asymmetry that the structure's symmetry forbids. Where it makes a site's atoms differ, the largest is given. An NQR line leaves out the hyperfine field of that order, which would split it."], "caution": "Some of these results are doubtful; see the notes after them.", "values": {"sites": {"Ba1": {"Vzz_1e21_V_per_m2": 12.6, "asymmetry": 0.03, "isotope": "137Ba", "quadrupole_coupling_size_MHz": 71.8, "highest_NQR_line_MHz": 35.9}, "Ba2": {"Vzz_1e21_V_per_m2": -6.76, "asymmetry": 0.18, "isotope": "137Ba", "quadrupole_coupling_size_MHz": 38.6, "highest_NQR_line_MHz": 19.4}, "Ba3": {"Vzz_1e21_V_per_m2": 1.83, "asymmetry": 0.68, "isotope": "137Ba", "quadrupole_coupling_size_MHz": 10.4, "highest_NQR_line_MHz": 5.61}, "Sr": {"Vzz_1e21_V_per_m2": 0.19, "asymmetry": 0.78, "isotope": "87Sr", "quadrupole_coupling_size_MHz": 1.37, "highest_NQR_line_MHz": 0.217}, "Pt1": {"Vzz_1e21_V_per_m2": -9.54, "asymmetry": 0.69, "Vzz_axis": "towards a neighbouring Sr"}, "Pt2": {"Vzz_1e21_V_per_m2": 7.78, "asymmetry": 0.13, "Vzz_axis": "towards a neighbouring Ba"}}}, "structure": {"cell": {"a": 19.588, "b": 4.529, "c": 8.974, "beta": 103.91}, "sites": [["Ba", "2a", 0, 0, 0], ["Ba", "4i", 0.3353, 0, 0.6447], ["Ba", "4i", 0.3413, 0, 0.1826], ["Sr", "2c", 0, 0, 0.5], ["Pt", "4i", 0.1677, 0, 0.5946], ["Pt", "4i", 0.499, 0, 0.75]], "relaxed_in": "r²SCAN", "starting_structure": "a calculated one from the Alexandria database"}, "ground_state": {"method": "r²SCAN", "program": "dft", "energy_above_hull_meV_per_atom": 53, "magnetic_order": "ferromagnetic", "kind_of_order_is_decided_in_this_method": false}, "notes_on_the_results": {"notes": ["By Löwdin's projections in the DFT code, Pt1's d orbitals hold 9.24 electrons, and dxy + dx²−y² − (dxz + dyz)/2 − dz² is −0.04, with z along the axis of Vzz; Pt2's d orbitals hold 9.26 electrons, and dxy + dx²−y² − (dxz + dyz)/2 − dz² is +0.05, with z along the axis of Vzz. These counts move charge from anions to cations, so they compare only between sites with like neighbours, and to about 0.03 electron. A positive imbalance makes Vzz more positive, but uneven p orbitals, which aren't counted, often outweigh it.", "The gradient at Pt1 and Pt2 is what is left of large parts that cancel.", "At Ba1, Ba2, Ba3 and Sr, a coarser mesh of k-points may change the gradient by up to a quarter, or by 0.04 × 10²¹ V/m² where it is small.", "We haven't compared a gradient at Pt1 and Pt2 with measurement, so the known error doesn't cover it.", "The remaining notes are on the crystal's structure and ground state.", "The magnetic order is undecided, since no order with opposed spins was tried. DFT often gives a metal weak moments that the real one lacks, so this one's may not be real."]}, "run_times": {"this_property": ["r²SCAN single point with electric field gradients (10 atoms, 972 k-points, spin-polarised): 4.3 min on 16 vCPUs (Intel Xeon).", "r²SCAN single point with electric field gradients on a coarser k-mesh as a check (10 atoms, 525 k-points, spin-polarised): 5.4 min on 16 vCPUs (Intel Xeon).", "r²SCAN single point (10 atoms, 270 k-points, spin-polarised): 1.8 min on 16 vCPUs (AMD EPYC).", "Together these used 3.1 vCPU-hours."]}}